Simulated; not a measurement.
{"formula": "Ni3Pt4Ga2", "space_group": "C2/m", "property": "magnetic moments under pressure", "method": {"name": "r²SCAN, from cells of slightly less and more volume with the shape and atoms relaxed, at 0 K", "program": "dft", "known_error": "In our tests of r²SCAN on three strongly magnetic metals, the net moment's fall with pressure was within 12% of the measured one in two of them, but three times too small in YFe₂, and in 29 crystals whose d ln m/d ln V was 1 or more, another meta-GGA found no magnetic order in half, and typically differed by a factor of two in the rest."}, "notes": ["The values leave out spin–orbit coupling.", "The remaining notes are on the crystal's structure and ground state.", "r²SCAN can give a metal moments that are too large, or that the real one lacks, and can choose the wrong order."], "caution": "The crystal's structure or ground state is in some doubt; see the notes after the results.", "structure": {"cell": {"a": 8.116, "b": 3.872, "c": 7.933, "beta": 103.79}, "sites": [["Ni", "2a", 0, 0, 0], ["Ni", "4i", 0.339, 0, 0.4579], ["Pt", "4i", 0.0091, 0, 0.3323], ["Pt", "4i", 0.3367, 0, 0.11], ["Ga", "4i", 0.3248, 0, 0.7693]], "relaxed_in": "r²SCAN", "starting_structure": "a calculated one from the Alexandria database"}, "values": {"log_moment_slope_with_log_volume": 3.48, "hydrostatic_bulk_modulus_GPa": 213}, "ground_state": {"method": "r²SCAN", "program": "dft", "energy_above_hull_meV_per_atom": 52, "magnetic_order": "ferromagnetic", "kind_of_order_is_decided_in_this_method": false}, "notes_on_the_results": {"notes": ["With 2% less and more volume (steps of 0.02 in ln V), and the shape and atoms relaxed, in the same magnetic order, the pressure changes by +4.48 and −4.04 GPa, which is a bulk modulus of 213 GPa. Each 1% of volume changes a by 0.32%, b by 0.33% and c by 0.35%, and the angles too.", "The integral of the spin density's size, which is 0.29 μB per atom, changes by −6.99% when squeezed and by +6.95% when stretched, so d ln m/d ln V is 3.48. The net moment changes by −0.160 and +0.160 μB per formula unit.", "The remaining notes are on the crystal's structure and ground state.", "The magnetic order is undecided, since the lowest states are too close to rank with confidence."]}, "run_times": {"this_property": ["r²SCAN relaxation in a fixed cell, 9 runs (9 atoms, 768 k-points, spin-polarised): from 59 s (2 steps) to 1.7 min (4 steps) on 16 vCPUs (Intel Xeon), summing to 12 min."]}}